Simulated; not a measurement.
{"formula": "Na6CeO5", "space_group": "I4mm", "property": "effective masses", "method": {"name": "r²SCAN without spin–orbit coupling or phonons, as the bare bands' conductivity masses, averaged over each edge's carriers at 300 K", "program": "The DFT code and BoltzTraP2 26.3.1"}, "notes": ["A carrier's mass is the harmonic mean over directions.", "The distance to the next band is the least at one k-point, among the states within 0.1 eV of the edge.", "Values are capped at 50 mₑ. A heavier mass is only rough, and the interpolation's noise can make it far too light.", "Coordinates of k are in the reciprocal axes of the conventional cell.", "The remaining notes are on the crystal's structure and ground state.", "The gap in r²SCAN is typically 20 to 30% too narrow, by our tests."], "caution": "Some of these results are doubtful; see the notes after them.", "structure": {"cell": {"a": 7.877, "c": 5.467}, "sites": [["Na", "4b", 0, 0.5, 0], ["Na", "8c", 0.198, 0.198, 0.0981], ["Ce", "2a", 0, 0, 0.6581], ["O", "2a", 0, 0, 0.253], ["O", "8d", 0.2731, 0, 0.7565]], "relaxed_in": "r²SCAN", "starting_structure": "a calculated one, made by putting other elements into a structure from the Materials Project or the Crystallography Open Database and relaxing it with the learned potential PET-OMat"}, "values": {"electron_mass_mₑ": "over 50", "electron_masses_by_direction_mₑ": {"in the ab plane": "over 50", "along c": "over 50"}, "electron_density_of_states_mass_mₑ": "over 50", "conduction_bottom_at": "zone-boundary point k = (0.5, 0.5, 0.5)", "distance_to_the_next_conduction_band_eV": 0.14, "hole_mass_mₑ": 3.5, "hole_masses_by_direction_mₑ": {"in the ab plane": 2.4, "along c": 34}, "hole_density_of_states_mass_mₑ": 20, "effective_density_of_valence_states_at_300_K_per_cm3": 2.3e+21, "valence_top_at": "zone-boundary point k = (0.5, 0, 0.5)", "distance_to_the_next_valence_band_eV": 0.0}, "ground_state": {"method": "r²SCAN", "program": "dft", "energy_above_hull_meV_per_atom": 5, "magnetic_order": "none"}, "notes_on_the_results": {"notes": ["The conduction band comes within 0.02 eV of its bottom at the zone-boundary point k = (0.5, 0, 0.5) too.", "Electrons, whose edge lies at the zone-boundary point k = (0.5, 0.5, 0.5): 1100 mₑ in the ab plane and 2000 along c, with a harmonic mean of 1300. Their band comes within 0.02 eV of that edge at the zone-boundary point k = (0.5, 0, 0.5), where the gap counts as direct. Their density-of-states mass, with all bands and valleys, is 54 mₑ. At the edge's own wavevector, the next band lies 0.16 eV higher. Among the states within 0.1 eV of the edge, that vertical distance falls to about 0.14 eV.", "HSE06 puts the conduction bottom at Γ, so the electrons' masses may differ from these.", "HSE06 puts the valence top at Γ, so the holes' masses may differ from these.", "The conduction band may be cerium's 4f, which r²SCAN misplaces."], "on_the_method": {"known_error": "We have no test on bands as narrow as its electrons' and holes', whose masses depend strongly on the functional, and whose real carriers often hop as small polarons."}}, "run_times": {"this_property": ["r²SCAN single point with band energies, 2 runs (12 atoms, 48 k-points): 5 s (bands at 1 k-point) and 23 s (bands at 42 k-points) on 4 vCPUs.", "r²SCAN single point with band energies, 4 runs (12 atoms, 48 k-points): from 10 s (bands at 238 k-points) to 23 s (bands at 255 k-points) on 16 vCPUs, summing to 60 s.", "BoltzTraP2, band interpolation and Boltzmann transport (12 atoms, 9 bands, 495 irreducible k-points): 9 s on 4 vCPUs (AMD EPYC).", "Together these used 18 vCPU-minutes."]}}